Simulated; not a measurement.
{"formula": "HgIn5Br6", "space_group": "C2/m", "property": "effective masses", "method": {"name": "r²SCAN+rVV10 without spin–orbit coupling or phonons, as the bare bands' conductivity masses, averaged over each edge's carriers at 300 K", "program": "The DFT code and BoltzTraP2 26.3.1", "known_error": "We have no test on magnets, whose masses depend strongly on the functional."}, "notes": ["A carrier's mass is the harmonic mean over directions.", "The distance to the next band is the least at one k-point, among the states within 0.1 eV of the edge.", "The moments are held in their order, which a real crystal may have lost at 300 K. Another order, even of nearly the same energy, can halve or double a heavy mass.", "The remaining notes are on the crystal's structure and ground state.", "r²SCAN+rVV10 can choose the wrong magnetic order, or give one to a crystal that really has none."], "caution": "Some of these results are doubtful; see the notes after them.", "values": {"electron_mass_mₑ": 0.82, "electron_masses_by_direction_mₑ": {"along [101]": 0.35, "at 11° from [10−1]": 2.4, "along b": 2.8}, "electron_density_of_states_mass_mₑ": 2.3, "effective_density_of_conduction_states_at_300_K_per_cm3": 9e+19, "distance_to_the_next_conduction_band_of_its_spin_eV": 0.37, "hole_mass_mₑ": 1.2, "hole_masses_by_direction_mₑ": {"at 12° from [101]": 0.55, "at 21° from c": 3.1, "along b": 3.6}, "hole_density_of_states_mass_mₑ": 4.2, "effective_density_of_valence_states_at_300_K_per_cm3": 2.2e+20, "distance_to_the_next_valence_band_of_its_spin_eV": 0.73}, "structure": {"cell": {"a": 8.8, "b": 11.915, "c": 7.488, "beta": 103.03}, "sites": [["Hg", "2a", 0, 0, 0], ["In", "2d", 0, 0.5, 0.5], ["In", "4g", 0, 0.2917, 0], ["In", "4h", 0, 0.1381, 0.5], ["Br", "4i", 0.3234, 0, 0.7854], ["Br", "8j", 0.2043, 0.3306, 0.7033]], "relaxed_in": "r²SCAN+rVV10", "starting_structure": "a calculated one from the Alexandria database"}, "ground_state": {"method": "r²SCAN+rVV10", "program": "dft", "energy_above_hull_meV_per_atom": 93, "magnetic_order": "antiferromagnetic"}, "notes_on_the_results": {"notes": ["The gap of these bands, 0.23 eV, is well under HSE06's, 0.58, so their edges may be other states than the real ones, or have other shapes.", "The magnetic cell is twice as large as the crystal's primitive cell. That folds the bands, so the next band can be the same one, brought from another wavevector.", "The remaining notes are on the crystal's structure and ground state.", "In r²SCAN+rVV10, a gap as narrow as this crystal's is often half the real one, or less."]}, "run_times": {"this_property": ["r²SCAN+rVV10 single point with band energies, 7 runs (24 atoms, 75 k-points, spin-polarised): from 35 s (bands at 1 k-point) to 4.5 min (bands at 320 k-points) on 16 vCPUs, summing to 19 min.", "BoltzTraP2, band interpolation and Boltzmann transport (24 atoms, 6 bands, 682 irreducible k-points): 13 s on 4 vCPUs (AMD EPYC).", "Together these used 5.0 vCPU-hours."]}}